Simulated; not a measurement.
{"formula": "C8H10O3", "space_group": "P2_1", "property": "orbital make-up of the electronic states", "method": {"name": "r²SCAN+rVV10, with Löwdin's projections of the states", "program": "our DFT code", "known_error": "In our tests on 61 crystals, our DFT code and VASP agreed within 0.05 eV on a centre and 1 point on a share nine times in ten, but another choice of orbitals often changes a share by 10 to 60% of itself, and typically moves a centre by 0.1 eV, or by 0.3 for an early metal's d and 0.7 for a metal's p."}, "notes": ["Our DFT code projects the states on free atoms' orbitals, made orthogonal by Löwdin's method, and our own script averages over energy, so counts and shares are approximate.", "A shell's centre is the mean energy of the middle 80% of its filled states, over all its element's atoms, and its marks are the means around their 10% and 90% points. Its count includes its share of the bonds, so a formally empty shell has one too.", "What a shell has below the lowest energy that is counted, as in the 2s bands of N, O and F, is left out, so its count can be short.", "Energies are from the valence-band top, and states are counted down to −12 eV. A shell may have gaps between its marks, so its centre is a mean and needn't be a level. Weight in a distant band can pull a mark far out, and the centre too.", "The shares of the highest filled and the lowest empty state are means over any states that are degenerate with them. Those within 0.3 eV can differ, since a flatter band nearby can outweigh that state.", "The rest of the states lies in shells that aren't named, such as most elements' outer s, or in no orbital, as between the atoms.", "The remaining notes are on the crystal's structure and ground state.", "In a crystal of molecules, the gap in r²SCAN+rVV10 was typically 35 to 45% narrower than by G₀W₀ in our tests."], "structure": {"cell": {"a": 4.455, "b": 6.734, "c": 11.897, "beta": 89.07}, "sites": [["C", "2a", 0.016, 0, 0.2824], ["C", "2a", 0.1118, 0.0288, 0.3896], ["C", "2a", 0.152, 0.8115, 0.2323], ["C", "2a", 0.1761, 0.6362, 0.7743], ["C", "2a", 0.2365, 0.635, 0.8848], ["C", "2a", 0.2644, 0.7019, 0.3367], ["C", "2a", 0.2899, 0.8644, 0.4251], ["C", "2a", 0.4249, 0.7871, 0.9393], ["H", "2a", 0.068, 0.1595, 0.4398], ["H", "2a", 0.0826, 0.6022, 0.3653], ["H", "2a", 0.1397, 0.5205, 0.9385], ["H", "2a", 0.2011, 0.1511, 0.7895], ["H", "2a", 0.2749, 0.7524, 0.7222], ["H", "2a", 0.282, 0.8801, 0.9936], ["H", "2a", 0.3483, 0.8537, 0.1809], ["H", "2a", 0.4096, 0.2199, 0.0053], ["H", "2a", 0.4422, 0.0071, 0.6152], ["H", "2a", 0.4603, 0.3824, 0.1219], ["O", "2a", 0.0352, 0.1985, 0.8373], ["O", "2a", 0.4366, 0.8443, 0.5117], ["O", "2a", 0.4701, 0.0938, 0.682]], "relaxed_in": "r²SCAN+rVV10", "starting_structure": "a measured one from the Crystallography Open Database"}, "values": {"filled_shells": {"C 2p": {"electrons_per_atom": 2.7, "centre_eV": -4.96, "lower_mark_eV": -8.8, "upper_mark_eV": -1.2}, "H 1s": {"electrons_per_atom": 0.6, "centre_eV": -5.54, "lower_mark_eV": -9.7, "upper_mark_eV": -2.5}, "O 2p": {"electrons_per_atom": 4.7, "centre_eV": -3.81, "lower_mark_eV": -8.2, "upper_mark_eV": -0.7}}, "shares_within_0.3_eV_of_the_valence_band_top_percent": {"O 2p": 58, "C 2p": 36, "H 1s": 3, "the rest": 3}, "shares_within_0.3_eV_of_the_conduction_band_bottom_percent": {"C 2p": 77, "O 2p": 14, "H 1s": 6, "the rest": 3}, "shares_of_the_highest_filled_state_percent": {"O 2p": 61, "C 2p": 34, "H 1s": 2, "the rest": 3}, "shares_of_the_lowest_empty_state_percent": {"C 2p": 78, "O 2p": 13, "H 1s": 6, "the rest": 3}}, "ground_state": {"method": "r²SCAN+rVV10", "program": "our DFT code", "energy_above_hull_meV_per_atom": 221, "magnetic_order": "none"}, "notes_on_the_results": {"notes": ["The remaining notes are on the crystal's structure and ground state.", "Its volume ends 7% smaller than in the measured structure from which it began. The calculation leaves out thermal and zero-point expansion."]}, "run_times": {"this_property": ["Our DFT code, r²SCAN+rVV10 single point with density of states (42 atoms, 72 k-points, 585-point k-mesh for the density of states): 66 s on 16 vCPUs (AMD EPYC)."]}}